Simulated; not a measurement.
{"property": "formation energy and charge levels of a defect in a 2D semiconductor or insulator", "host": "monolayer PtSe₂ (1T)", "formula": "PtSe2", "defect": "an adatom of F", "symbol": "F_ad", "series": ["Adatoms on monolayer PtSe₂, with what is put in changing", "Monolayers with F as an adatom, with the host changing"], "method": "Plane-wave PAW DFT in our DFT code, on a free-standing monolayer that repeats only in its plane, with no symmetry and no vibrations. r²SCAN+rVV10 made 90 rough relaxations in a cell of 36 sites at one k-point, from different sites, remade bonds, random moves and net spins, and from the lowest neutral shapes among 120 relaxations in the learned potential PET-MAD and in another. r²SCAN+rVV10 relaxed the lowest few at each charge in the main cell of 75 sites at Γ, and HSE06, which has no dispersion here, relaxed the lowest few of those, and each charge's shape at the next. r²SCAN+rVV10 also tried HSE06's lowest. rev-vdW-DF2 relaxed only r²SCAN+rVV10's lowest, or failing that HSE06's. Each of these three functionals has its own lattice, which is held. Forces were brought under 0.025 eV/Å. The charges from −2 to +2 were tried. The screened hybrid is a single point on HSE06's structure. It is r²SCAN with a share of exact exchange that follows the sheet's calculated screening, from 6% at short range to 100% at long range. Spin–orbit coupling is only in the values that name it, which are single points with any moment along the normal. Each listed charge's lowest state in the main cell was tested by our DFT code's search for lower electronic states. A charged cell is corrected to a lone defect by our own form of the dielectric-slab correction (after Komsa and others, Phys. Rev. X 4, 031044), with r²SCAN+rVV10's static polarisabilities and the far atoms' potentials.", "lab_check_and_known_error": "This kind missed its lab check for levels, sites and ionisation energies, and passed it for the type of doping. The levels were measured by tunnelling in Mo and W dichalcogenides on substrates, while these sheets are free, and are themselves uncertain by 0.1 to 0.35 eV. With spin–orbit shifts added, HSE06's one-electron levels missed 21 measured depths by 0.30 eV on average (14% of the gap, against a mark of 10%), mostly by being shallower, and ordered 87% of clearly different pairs rightly. Its charge transition levels missed 12 by 0.29 eV (15%), the screened hybrid's by 0.27 (14%), and both ordered only 55% rightly. HSE06 had the measured type of doping in 24 of 26 cases, and the site, shape or spin in 10 of 14, some of them measured on thicker crystals, and two hosts' ionisation energies missed by 3% on average. Before doubtful measurements were set aside those were 25 of 29, 10 of 15 and, for three hosts, 6%. No formation energy was checked against a measurement. In r²SCAN+rVV10, and mostly in Mo and W dichalcogenides, a cell about twice as large moved formation energies and levels by 0.02 eV on average (under 1% of the mean energy or gap), though a shallow carrier's can move by 0.2. In that functional VASP repeated 49 formation energies to 0.02 eV on average (0.7% of their mean size), and 99 levels to under 0.01 eV (0.3% of the gap). In 59 cases from across this kind, a search with three times the starts found an HSE06 state that was over 0.1 eV lower (4% of a typical gap) at 10 of 195 charges, by up to 0.85 eV, though at none in a Mo or W dichalcogenide.", "definitions": "A defect counts as named while its guests stay near their sites and no other atom leaves its own by most of a bond. Other defects of the same atoms, such as swaps, weren't searched in full. Charge transition levels are thermodynamic, between the lowest shapes and spins found at each charge, and include the weakly screened energy of charging a sheet in vacuum. Of the band gaps, only the screened hybrid's and G₀W₀'s have that energy too, so a level just beyond another method's edge (a negative depth) can be inside a free sheet's gap. The screened hybrid's depths can be a few tenths of an eV too large, as its gap is mostly wider than G₀W₀'s and lacks spin–orbit coupling. A substrate or a dielectric would narrow the gap, and make donors and acceptors shallower. A carrier spreads over the cell if its mean weight on the outer half of the atoms is over 60% of that on all. A charge that is only such a carrier isn't counted, and a method that doesn't hold a charge has no value for its levels. A defect that is positive at mid-gap acts as a donor, and one that is negative as an acceptor, while a neutral one may still be a deep trap. There two charges are given where a level lies within 0.1 eV, and a neutral defect's spread carrier counts as given up. The screening length is 2π times the in-plane polarisability. One-electron levels are Kohn–Sham eigenvalues above that method's valence band, aligned by the far atoms with no charge correction. They're among the ten bands on either side of the last filled one, less those that spread over the cell. Without spin or spin–orbit coupling each holds two electrons. HSE06's solid reservoirs have r²SCAN+rVV10's cells, which are scaled to its own minimum unless they hold layers, chains or molecules. In a limit that is rich in one of the host's elements, the monolayer sets the other's, and no further compound is considered. A method in which the monolayer is unstable against its elements has no such limits. Heights count from the bent sheet, and nearest atoms are in Å from the defect's middle, with z along the normal. Moments are Hirshfeld's. A small v is a vacancy.", "notes": ["HSE06 suits metals poorly, so its formation energies that rest on metallic Pt are less sure, though the levels don't rest on that. In HSE06, r²SCAN+rVV10 and rev-vdW-DF2 that metal has a cohesion of about 4.9, 6.1 and 5.9 eV an atom.", "At the charge +2, r²SCAN+rVV10 didn't hold a further hole at the defect.", "At the charge -2, r²SCAN+rVV10 didn't hold a further electron at the defect."], "host_values": {"lattice_constants_Å": {"HSE06": [3.692], "r²SCAN+rVV10": [3.684], "rev-vdW-DF2": [3.719]}, "bonds_in_HSE06_Å": {"Pt–Se": [2.5]}, "band_gap_eV": {"HSE06": 1.98, "screened hybrid": 2.47, "r²SCAN+rVV10": 1.57, "rev-vdW-DF2": 1.3, "r²SCAN+rVV10 with spin–orbit coupling": 1.4, "G₀W₀ from r²SCAN, on HSE06's structure": 2.35}, "valence_band_from_the_vacuum_eV": {"HSE06": -6.13, "screened hybrid": -6.44, "r²SCAN+rVV10": -5.95, "rev-vdW-DF2": -5.86, "r²SCAN+rVV10 with spin–orbit coupling": -5.75}, "static_screening_length_in_r²SCAN+rVV10_Å": 45.9, "formation_energy_eV_per_formula_unit": {"HSE06": -1.55, "r²SCAN+rVV10": -1.06, "rev-vdW-DF2": -0.88}}, "formation_energy_when_neutral_eV": {"from F₂ gas": {"HSE06": -1.01, "r²SCAN+rVV10": -1.22, "rev-vdW-DF2": -1.27}}, "energy_released_as_the_free_neutral_atom_joins_the_sheet_eV": {"HSE06": 1.79, "r²SCAN+rVV10": 2.09, "rev-vdW-DF2": 2.45}, "charge_with_the_Fermi_level_at_mid_gap": {"HSE06": "0", "screened hybrid": "0", "r²SCAN+rVV10": "0", "rev-vdW-DF2": "0"}, "charges_stable_within_the_gap": {"HSE06": [1, 0, -1], "screened hybrid": [1, 0, -1]}, "charge_transition_levels": [{"transition": "(+1/0)", "from_the_vacuum_eV": {"HSE06": -5.52, "screened hybrid": -5.62, "r²SCAN+rVV10": -5.63, "rev-vdW-DF2": -5.64, "r²SCAN+rVV10 with spin–orbit coupling": -5.64}, "above_the_valence_band_eV": {"HSE06": 0.61, "screened hybrid": 0.82, "r²SCAN+rVV10": 0.32, "rev-vdW-DF2": 0.23, "r²SCAN+rVV10 with spin–orbit coupling": 0.11}, "below_the_conduction_band_eV": {"HSE06": 1.37, "screened hybrid": 1.65, "r²SCAN+rVV10": 1.26, "rev-vdW-DF2": 1.08, "r²SCAN+rVV10 with spin–orbit coupling": 1.28}}, {"transition": "(0/-1)", "from_the_vacuum_eV": {"HSE06": -4.83, "screened hybrid": -4.93, "r²SCAN+rVV10": -4.95, "rev-vdW-DF2": -5.04, "r²SCAN+rVV10 with spin–orbit coupling": -4.95}, "above_the_valence_band_eV": {"HSE06": 1.31, "screened hybrid": 1.51, "r²SCAN+rVV10": 1.0, "rev-vdW-DF2": 0.82, "r²SCAN+rVV10 with spin–orbit coupling": 0.81}, "below_the_conduction_band_eV": {"HSE06": 0.67, "screened hybrid": 0.96, "r²SCAN+rVV10": 0.58, "rev-vdW-DF2": 0.48, "r²SCAN+rVV10 with spin–orbit coupling": 0.59}}], "agreement_of_the_methods": "HSE06, r²SCAN+rVV10 and rev-vdW-DF2 agree on the sign of the formation energy from the elements, and span 0.26 eV, or 20% of the largest. HSE06, screened hybrid, r²SCAN+rVV10 and rev-vdW-DF2 agree on its charge at mid-gap. From the vacuum, the 4 functionals' (+1/0) levels span 0.12 eV, or 6% of HSE06's gap. From the vacuum, the 4 functionals' (0/-1) levels span 0.21 eV, or 11% of HSE06's gap.", "states": [{"charge": 1, "method": "HSE06", "net_spin_μB": 0, "structure": "One F lies 1.56 Å beyond the sheet's outer plane of atoms, in line with a site of Se along the normal, with 1 Se at 1.75 Å.", "Bader_charges_e": ["F -0.60"], "one_electron_levels_in_the_gap_eV": {"HSE06": ["1.55: empty, 57% on Se, 37% on Pt, 6% on F"], "r²SCAN+rVV10 with spin–orbit coupling": ["0.90 (×2): empty"]}, "charge_correction_eV": 0.72, "nearest_atoms": ["F 0.00 0.00 2.86", "Se 0.00 -0.01 1.11", "Pt 1.89 1.08 0.03", "Pt -1.90 1.08 0.03", "Pt 0.00 -2.20 0.03"]}, {"charge": 0, "method": "HSE06", "net_spin_μB": 1, "structure": "One F lies 1.49 Å beyond the sheet's outer plane of atoms, leaning from its nearest atom, with 1 Se at 1.83 Å.", "largest_moments_μB": ["Se 0.37", "Pt 0.23", "Se 0.11", "F 0.08"], "Bader_charges_e": ["F -0.65"], "one_electron_levels_in_the_gap_eV": {"HSE06": ["0.24: up, filled, 71% on Se, 25% on Pt", "1.34: down, empty, 63% on Se, 30% on Pt, 7% on F"], "r²SCAN+rVV10 with spin–orbit coupling": ["0.11: filled", "0.67: empty"]}, "nearest_atoms": ["F 0.00 0.00 2.86", "Se 0.00 -1.21 1.49", "Se 1.87 1.89 1.36", "Se -1.87 1.89 1.36", "Pt 1.84 -0.27 0.11", "Pt -1.84 -0.27 0.11"]}, {"charge": -1, "method": "HSE06", "net_spin_μB": 0, "structure": "One F lies 1.27 Å beyond the sheet's outer plane of atoms, in line with a site of Se on the sheet's far side along the normal, with 3 Se at 2.45 and 2.48 (×2) Å. No covalent bond's length joins the F to the sheet.", "Bader_charges_e": ["F -0.75"], "one_electron_levels_in_the_gap_eV": {"HSE06": ["0.14 (×2): filled, 81% on Se, 13% on Pt, 6% on F"], "r²SCAN+rVV10 with spin–orbit coupling": ["0.02 (×2): filled"]}, "charge_correction_eV": 0.82, "nearest_atoms": ["F 0.00 0.00 2.57", "Se 1.82 1.05 1.31", "Se -0.02 -2.13 1.31", "Se -1.86 1.06 1.31", "Pt 1.82 -1.07 0.01", "Pt -0.02 2.12 0.01", "Pt -1.86 -1.07 0.01", "Se -0.02 -0.01 -1.28"], "next_states_found": [{"higher_by_eV": {"HSE06": 0.0}, "net_spin_μB": 0, "structure": "One F lies 1.32 Å beyond the sheet's outer plane of atoms, leaning from its nearest atom, with 1 Se at 2.14 Å."}]}], "lowest_neutral_shapes_of_the_search": [{"method": "r²SCAN+rVV10, roughly, in the small cell", "above_the_lowest_eV": 0.0, "net_spin_μB": 1, "structure": "One F lies 1.49 Å beyond the sheet's outer plane of atoms, leaning from its nearest atom, with 1 Se at 1.88 Å."}, {"method": "r²SCAN+rVV10, roughly, in the small cell", "above_the_lowest_eV": 0.77, "net_spin_μB": 1, "structure": "One F lies 0.60 Å beyond the sheet's outer plane of atoms, leaning from its nearest atom, with 1 Pt at 2.06 Å. Of the host's atoms, these have drawn apart: Pt–Se from 2.51 to 3.61 Å."}], "run_times": ["r²SCAN+rVV10 single point in our DFT code (36 atoms): 16 s on 4 vCPUs (AMD EPYC).", "r²SCAN+rVV10 rough relaxations of the search, up to eight in turn, in our DFT code, 16 runs (37 atoms): 164 to 2,967 s each on 4 vCPUs (AMD EPYC, Intel Xeon).", "relaxations with a learned potential, and not DFT (37 atoms): 3 s on one shared H100.", "relaxations with the learned potential PET-MAD, and not DFT (37 atoms): 119 s on 16 vCPUs (AMD EPYC).", "r²SCAN+rVV10 single point in our DFT code, 5 runs (75 to 76 atoms): 33 to 121 s each on 16 vCPUs (AMD EPYC).", "r²SCAN+rVV10 relaxation in our DFT code, 7 runs (76 atoms): 90 to 419 s each on 16 vCPUs (AMD EPYC, Intel Xeon).", "HSE06 single point in our DFT code (75 atoms): 195 s on 16 vCPUs (AMD EPYC).", "HSE06 relaxation in our DFT code, 7 runs (76 atoms): 12 to 27 s each on one H200.", "HSE06 search for a lower electronic state in our DFT code, 3 runs (76 atoms): 31 to 46 s each on one H200.", "r²SCAN+rVV10 search for a lower electronic state in our DFT code, 3 runs (76 atoms): 225 to 268 s each on 16 vCPUs (AMD EPYC).", "screened hybrid single point in our DFT code (75 atoms): 23 s on one H200.", "screened hybrid single point with a search for a lower electronic state in our DFT code, 3 runs (76 atoms): 41 to 82 s each on one H200.", "rev-vdW-DF2 single point in our DFT code (75 atoms): 33 s on 16 vCPUs (AMD EPYC).", "rev-vdW-DF2 relaxation with a search for a lower electronic state in our DFT code, 3 runs (76 atoms): 102 to 232 s each on 16 vCPUs (AMD EPYC).", "r²SCAN+rVV10 spin–orbit single point in our DFT code (75 atoms): 12 s on one H100.", "r²SCAN+rVV10 spin–orbit single point with a search for a lower electronic state in our DFT code, 3 runs (76 atoms): 18 to 28 s each on one H200.", "HSE06 search for a lower electronic state in our DFT code (76 atoms): 1,583 s on 16 vCPUs (AMD EPYC)."]}